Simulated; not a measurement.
{"conductor": "Al3Sc (L12)", "space_group": "Pm-3m (221)", "shape": "a free-standing wire along [100]", "atoms_in_the_bare_cut's_repeat": "Al42Sc14", "nominal_diameter_nm_at_r²SCAN's_lattice": 1.73, "series": ["The wires of Al3Sc (L12) along [100]"], "about": "The ballistic conductance counts the channels that are open along the current, with the atoms at rest. It's the most that this perfect periodic structure could pass, with ideal contacts, and isn't a resistivity: a real line conducts far less once it's longer than a mean free path, and roughness can scatter its surface's states most.", "method": "Plane-wave PAW DFT in VASP, in r²SCAN, PBEsol and RPBE, at 450 eV, with the datasets Al and Sc_sv, about 11 Å of vacuum and no dipole correction. The structure is r²SCAN's, and in PBEsol and RPBE it's scaled evenly to that method's own bulk volume, without being relaxed again. The self-consistent run, which gives the work function, has a Gaussian smearing of 0.06 eV, and k-points that span 60 Å or more. In its fixed potential we took the bands and their slopes at 48 k-points in r²SCAN, on a mesh that is 3 times as fine near the Fermi level. Our own script then continued each level linearly across its cell of that mesh, found the chemical potential at 300 K, and averaged the number of open channels over the electrons' energies. The bulk's values are calculated likewise, along the same direction. The nominal diameter and cross-section are those of a cylinder that holds the conductor's atoms at the bulk's mean volume for an atom. The excess energy is at 0 K, over as much of the bulk crystal as its atoms make. 1 fΩ m² is 10⁻¹⁵ Ω m², and one quantum is 77.5 µS.", "structure_found_by": "Of the round cuts of about this diameter through the crystal, we took the one that breaks the fewest bonds for its girth and keeps near the formula, by a count of bonds and not by DFT. It keeps r²SCAN's bulk lattice along its axis, in the shortest repeat. PBEsol relaxed all its atoms, both as cut and from a shaken start with no symmetry. The shaken one ended no lower, to within 14 meV, so r²SCAN then relaxed the other. Longer repeats and other packings weren't searched, so it needn't be the lowest form, and a real wire might reconstruct or break up. r²SCAN's relaxation has 0.1 eV of smearing, and k-points that span 40 Å or more. With those it also tried a start with parallel moments and one with mixed signs. No moment of 0.1 μB stayed that lowers the cell by 3 meV, so the final runs start with no spin.", "tests": "Our sums gave free electrons' exact conductance within 1% in one, two and three dimensions, but they can miscount at a node or a small gap, usually upwards, unless the mesh there is very fine. Several metals' bulk conductances are within about 1% of those that a second code, our DFT code, gave by another method, and CoSi's and CuAl2's within 3%. A finer mesh moved most tested bulks' by at most about 1%. In six wires, of Cu, Ru, Mo, NiAl, CoSi and NbAs, a cutoff of 600 eV, 5 Å more vacuum or denser k-points in the self-consistent run moved r²SCAN's conductance by at most 1.3%, its excess energy by 0.2% and its work function by 0.09 eV (2%). Two other settings matter more. ", "lab_check": "The conductance hasn't been checked against measurements. The work functions missed our check, on 24 clean faces of ten elements, in films of 1.5 nm or more, against Derry, Kern and Worth's recommended values (as arXiv:1902.07811 quotes them). On average r²SCAN's were 0.28 eV (5.9%) off, PBEsol's 0.20 eV (4.2%) and RPBE's 0.41 eV (8.7%), mostly too low, where our mark was 5%. Their changes between faces were 38 to 43% off, against a mark of 35%, though about 89% had the right sign.", "results": {"r²SCAN": {"ballistic_conductance_along": {"[100]": {"in_quanta_of_2e2_over_h": 10.3, "per_area_of_the_cross_section_per_fOhm_m2": 0.34, "the_bulk's_per_fOhm_m2": 0.581, "over_the_bulk's": 0.585, "quanta_with_the_chemical_potential_shifted_by_eV": {"-0.2": 10.4, "-0.1": 10.2, "+0.1": 9.52, "+0.2": 11.4}, "conductivity_over_the_bulk's_if_all_states_had_one_lifetime": 0.36}}, "density_of_states_at_the_chemical_potential_per_eV_and_atom_of_the_conductor": 0.238, "the_bulk's_density_of_states": 0.291, "work_function_eV": 3.78, "excess_energy_eV_per_atom": 0.407, "excess_energy_per_nominal_surface_J_m2": 1.65}, "PBEsol": {"lengths_scaled_by": 0.9967, "ballistic_conductance_along": {"[100]": {"in_quanta_of_2e2_over_h": 10.1, "per_area_of_the_cross_section_per_fOhm_m2": 0.338, "the_bulk's_per_fOhm_m2": 0.584, "over_the_bulk's": 0.579, "quanta_with_the_chemical_potential_shifted_by_eV": {"-0.2": 10.6, "-0.1": 10.3, "+0.1": 9.64, "+0.2": 11.3}, "conductivity_over_the_bulk's_if_all_states_had_one_lifetime": 0.347}}, "density_of_states_at_the_chemical_potential_per_eV_and_atom_of_the_conductor": 0.257, "the_bulk's_density_of_states": 0.31, "work_function_eV": 3.79, "excess_energy_eV_per_atom": 0.417, "excess_energy_per_nominal_surface_J_m2": 1.7}, "RPBE": {"lengths_scaled_by": 1.0122, "ballistic_conductance_along": {"[100]": {"in_quanta_of_2e2_over_h": 10.4, "per_area_of_the_cross_section_per_fOhm_m2": 0.337, "the_bulk's_per_fOhm_m2": 0.574, "over_the_bulk's": 0.588, "quanta_with_the_chemical_potential_shifted_by_eV": {"-0.2": 10.9, "-0.1": 10.5, "+0.1": 10.0, "+0.2": 11.6}, "conductivity_over_the_bulk's_if_all_states_had_one_lifetime": 0.346}}, "density_of_states_at_the_chemical_potential_per_eV_and_atom_of_the_conductor": 0.278, "the_bulk's_density_of_states": 0.328, "work_function_eV": 3.66, "excess_energy_eV_per_atom": 0.352, "excess_energy_per_nominal_surface_J_m2": 1.39}}, "agreement_on_the_conductance_per_area": {"[100]": {"range_across_methods_as_percent_of_their_mean": 1, "it_is": "below the bulk's in every method"}}, "inside_the_wire": {"about": "In r²SCAN. The shares of the conductance along [100] weigh each state by its projections on the atoms' spheres, which favour d orbitals.", "a_bond_joins_atoms_of_the_ideal_cut_within_A": 3.47, "percent_of_the_bulk's_bonds_lost": 17, "mean_change_in_a_bond's_length_percent": -0.5, "widest_distance_across_between_nuclei_A": 16.3, "percent_of_atoms_that_lost_a_bond": 50, "percent_of_the_conductance_on_those": 58}, "structure_in_r²SCAN": {"repeat_A": [[4.0866, 0.0, 0.0]], "currents'_directions": {"[100]": [1.0, 0.0, 0.0]}, "atoms_A": [["Sc", 0.0, 6.443, 11.158], ["Al", 2.043, 6.456, 13.203], ["Al", 0.0, 8.483, 13.185], ["Al", 2.043, 8.487, 11.18], ["Al", 0.0, 4.42, 13.182], ["Al", 2.043, 4.41, 11.184], ["Sc", 0.0, 6.443, 15.226], ["Al", 2.043, 6.445, 9.144], ["Al", 0.0, 8.474, 9.145], ["Al", 2.043, 8.484, 15.222], ["Sc", 0.0, 10.52, 11.134], ["Al", 0.0, 4.423, 9.144], ["Al", 2.043, 10.54, 13.169], ["Al", 2.043, 4.411, 15.215], ["Sc", 0.0, 2.384, 11.158], ["Al", 2.043, 2.328, 13.174], ["Sc", 0.0, 10.491, 15.17], ["Al", 2.043, 10.499, 9.133], ["Sc", 0.0, 6.453, 7.101], ["Al", 2.043, 6.438, 17.293], ["Sc", 0.0, 2.423, 15.152], ["Al", 0.0, 8.473, 17.257], ["Al", 2.043, 2.434, 9.173], ["Al", 2.043, 8.431, 7.157], ["Al", 0.0, 4.405, 17.243], ["Al", 2.043, 4.451, 7.162], ["Al", 0.0, 12.579, 13.132], ["Al", 2.043, 12.616, 11.089], ["Sc", 0.0, 10.457, 7.126], ["Al", 2.043, 10.572, 17.261], ["Al", 0.0, 12.701, 8.974], ["Al", 0.0, 0.275, 13.166], ["Al", 2.043, 12.58, 15.254], ["Al", 2.043, 0.297, 11.165], ["Sc", 0.0, 2.396, 7.123], ["Al", 2.043, 2.274, 17.207], ["Sc", 0.0, 6.429, 19.323], ["Al", 0.0, 0.296, 9.16], ["Al", 2.043, 6.458, 5.022], ["Al", 2.043, 0.274, 15.162], ["Al", 0.0, 8.471, 4.999], ["Al", 2.043, 8.5, 19.191], ["Al", 0.0, 4.444, 5.022], ["Al", 2.043, 4.354, 19.188], ["Al", 0.0, 12.575, 17.239], ["Al", 2.043, 12.471, 7.2], ["Sc", 0.0, 14.673, 11.116], ["Al", 2.043, 14.504, 13.199], ["Sc", 0.0, 10.495, 19.221], ["Al", 2.043, 10.236, 5.14], ["Al", 0.0, 0.309, 17.093], ["Al", 2.043, 0.39, 7.42], ["Sc", 0.0, 14.551, 15.174], ["Sc", 0.0, 2.342, 19.158], ["Al", 2.043, 14.538, 9.086], ["Al", 2.043, 2.696, 5.115]]}, "run_times": ["r²SCAN relaxation of a bulk crystal, in VASP (4 atoms): 21 s on 16 vCPUs (AMD EPYC).", "r²SCAN bands of a bulk crystal, in VASP (4 atoms): 249 s on 32 vCPUs (Intel Xeon).", "PBEsol relaxation of a bulk crystal, in VASP, 2 runs (4 atoms): 11 to 19 s each on 16 vCPUs (AMD EPYC).", "PBEsol bands of a bulk crystal, in VASP (4 atoms): 132 s on 32 vCPUs (AMD EPYC).", "RPBE relaxation of a bulk crystal, in VASP, 2 runs (4 atoms): 11 to 17 s each on 16 vCPUs (AMD EPYC).", "RPBE bands of a bulk crystal, in VASP (4 atoms): 50 s on 32 vCPUs (AMD EPYC).", "PBEsol relaxation of a wire, in VASP, 2 runs (56 atoms): 1,227 to 1,767 s each on 32 vCPUs (AMD EPYC).", "r²SCAN relaxation of a wire, in VASP (56 atoms): 2,245 s on 32 vCPUs (AMD EPYC).", "r²SCAN single point of a wire, in VASP, 2 runs (56 atoms): 2,359 to 3,545 s each on 32 vCPUs (AMD EPYC, Intel Xeon).", "r²SCAN bands of a wire, in VASP (56 atoms): 8,877 s on 32 vCPUs (AMD EPYC).", "r²SCAN single point of a bulk crystal, in VASP (4 atoms): 74 s on 16 vCPUs (AMD EPYC).", "PBEsol bands of a wire, in VASP (56 atoms): 2,907 s on 32 vCPUs (AMD EPYC).", "PBEsol single point of a bulk crystal, in VASP (4 atoms): 25 s on 16 vCPUs (AMD EPYC).", "RPBE bands of a wire, in VASP (56 atoms): 5,500 s on 32 vCPUs (AMD EPYC).", "RPBE single point of a bulk crystal, in VASP (4 atoms): 29 s on 16 vCPUs (Intel Xeon)."]}